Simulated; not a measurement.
{"material": "amorphous Mg₀.₈Si₀.₂O₀.₈₇N₀.₂₂ on 4H-SiC", "family": "amorphous insulators on GaN and silicon carbide", "design": {"channel": "4H-SiC", "host": "Mg", "guest": "Si", "share": 0.2, "nitrogen": 0.2}, "what": "one cell of amorphous Mg₀.₈Si₀.₂O₀.₈₇N₀.₂₂", "formula": "Mg51N14O56Si13", "method": "Quenched from the melt with the learned potential PET-MAD, which also gave the vibrations, and relaxed with its cell in r²SCAN (our DFT code). The gap with vibrations is from one snapshot, so its difference from the gap at rest is noisy. A gap is at Γ. It passes over one filled level for every 20 anions, and up to as many empty ones that are spread over fewer than ten atoms. The optical permittivity is from r²SCAN in VASP.", "check_against_measurements": {"summary": "Barriers for holes were compared with 18 photoemission values from three groups, mostly of simple oxides on GaN. A change of insulator within one group's values was 0.63 eV off, against 1.03 eV for predicting no change, but among the metal oxides alone it was hardly better than predicting no change. Barriers for electrons failed the same check (1.6 eV off, no better than no change), and oxynitrides, the interface's own dipole and the other properties are unchecked.", "properties": {"barrier for holes": {"bar": "missed, with an error in a change of 0.63 eV, where 0.5 was allowed and predicting no change gives 1.03", "least_change_taken_as_resolved": "0.65 eV"}}, "failed": {"barrier for electrons": "an error in a change of 1.63 eV, against a bar of 0.50 and 1.60 for predicting no change"}}, "known_limit": "Against 12 measured cases on GaN and SiC, ten of this method's conduction edges were within about 0.8 eV, as often high as low. MgO's was about 3 eV too low, and that of an oxide of Al and Ti 1.5 eV too high. So a change in the barrier for electrons between insulators was no better than predicting none.", "caveats": ["By our own rule, a cell is partly crystallised if its cations' strongest Bragg peak is over half a perfect crystal's. Glassy ones have 0.15 to 0.4 of it, and some lie between.", "The hybrid's gaps of these glasses can miss those of real films by about 2 eV either way. Silica's is 9.9 eV against a measured 8.9 (Afanas'ev and Stesmans, 2000), and MgO's barriers on GaN are 2.3 eV for holes and 0.1 for electrons, against a measured 1.2 and 2.8 (Supardan and colleagues, 2019)."], "quench_ps": 14.1, "partly_crystallised": false, "density_g_cm3": 2.907, "optical_permittivity_zz": 3.063, "gap_ev": {"r2scan": 3.056, "hse06": 3.887, "dielectric_dependent_pbe0": 5.26, "dielectric_dependent_pbe0_with_vibrations": 4.973}, "cations": {"Mg": {"anions_around": 4.569, "median_bond_angstrom": 2.064}, "Si": {"anions_around": 4.0, "median_bond_angstrom": 1.665}}, "largest_force_left_ev_angstrom": 0.024, "structure_from_learned_potential": {"lattice_angstrom": [[11.638, 0.0, 0.0], [0.0, 11.638, 0.0], [0.0, 0.0, 11.638]], "sites_fractional": [["O", 0.1509, 0.4362, 0.2072], ["Mg", 0.416, 0.3157, 0.8286], ["O", 0.5304, 0.9125, 0.8479], ["O", 0.1504, 0.7953, 0.8388], ["Mg", 0.4317, 0.5974, 0.4239], ["O", 0.3482, 0.2552, 0.3772], ["Mg", 0.3559, 0.5423, 0.0756], ["Mg", 0.0695, 0.6091, 0.6521], ["Si", 0.9938, 0.0927, 0.9916], ["O", 0.8113, 0.4207, 0.8812], ["Mg", 0.3627, 0.8362, 0.5678], ["N", 0.4408, 0.4021, 0.1429], ["O", 0.4534, 0.567, 0.5889], ["N", 0.8462, 0.614, 0.3035], ["Si", 0.7091, 0.3144, 0.4215], ["O", 0.2686, 0.3648, 0.9099], ["Mg", 0.6121, 0.6699, 0.1216], ["Si", 0.5025, 0.6072, 0.867], ["Mg", 0.2572, 0.0287, 0.0861], ["O", 0.9122, 0.4287, 0.1653], ["Mg", 0.3816, 0.846, 0.8565], ["O", 0.3012, 0.9178, 0.7231], ["Mg", 0.5664, 0.9492, 0.1054], ["O", 0.5262, 0.0605, 0.3966], ["Mg", 0.9439, 0.3098, 0.8357], ["O", 0.4388, 0.77, 0.4292], ["Si", 0.1765, 0.8466, 0.7088], ["O", 0.838, 0.9914, 0.3943], ["Mg", 0.8, 0.3802, 0.045], ["O", 0.2936, 0.6872, 0.1529], ["N", 0.506, 0.1184, 0.0906], ["O", 0.9573, 0.3566, 0.6735], ["Mg", 0.7016, 0.802, 0.8918], ["Si", 0.93, 0.7605, 0.0666], ["O", 0.3009, 0.5186, 0.3699], ["Mg", 0.9543, 0.4042, 0.3331], ["Si", 0.6257, 0.1688, 0.0137], ["Mg", 0.0536, 0.4981, 0.0826], ["Mg", 0.7777, 0.0391, 0.814], ["O", 0.8377, 0.3643, 0.4511], ["Mg", 0.1533, 0.0366, 0.5152], ["Mg", 0.8237, 0.8146, 0.3413], ["O", 0.9675, 0.2321, 0.2744], ["Mg", 0.9209, 0.5534, 0.8857], ["Mg", 0.3184, 0.5998, 0.691], ["Mg", 0.0918, 0.2674, 0.1634], ["O", 0.4507, 0.2779, 0.5874], ["O", 0.5756, 0.0588, 0.6946], ["O", 0.9393, 0.0365, 0.8749], ["O", 0.0477, 0.4417, 0.9176], ["N", 0.7347, 0.8808, 0.7338], ["Mg", 0.5692, 0.6832, 0.6345], ["O", 0.6841, 0.0499, 0.9563], ["O", 0.7357, 0.2338, 0.0719], ["O", 0.2686, 0.916, 0.4539], ["Mg", 0.9612, 0.1092, 0.3842], ["O", 0.8726, 0.8234, 0.9531], ["Mg", 0.1218, 0.3416, 0.6766], ["Mg", 0.784, 0.9416, 0.0854], ["Mg", 0.505, 0.0872, 0.8532], ["Mg", 0.0246, 0.9343, 0.1935], ["Mg", 0.9875, 0.6668, 0.4053], ["N", 0.0784, 0.9396, 0.6597], ["Mg", 0.0249, 0.8902, 0.8961], ["O", 0.696, 0.2128, 0.5158], ["O", 0.4864, 0.4719, 0.8417], ["O", 0.3497, 0.1522, 0.853], ["O", 0.0103, 0.2308, 0.9936], ["Si", 0.5949, 0.9198, 0.7179], ["O", 0.6195, 0.4254, 0.4226], ["O", 0.6267, 0.6516, 0.8137], ["O", 0.2103, 0.5689, 0.9812], ["Mg", 0.6783, 0.9904, 0.3694], ["Mg", 0.5502, 0.1397, 0.55], ["O", 0.9031, 0.78, 0.4942], ["N", 0.0691, 0.9736, 0.3658], ["Si", 0.3307, 0.2489, 0.5145], ["O", 0.0629, 0.8097, 0.0607], ["Mg", 0.1867, 0.4684, 0.4749], ["O", 0.4966, 0.6155, 0.0063], ["Si", 0.1774, 0.8803, 0.3495], ["O", 0.8848, 0.8315, 0.1809], ["O", 0.9019, 0.6128, 0.7256], ["N", 0.0341, 0.529, 0.4905], ["O", 0.9244, 0.0491, 0.1056], ["O", 0.1327, 0.7454, 0.342], ["O", 0.6872, 0.4011, 0.6696], ["O", 0.4015, 0.6852, 0.811], ["Mg", 0.3166, 0.3797, 0.2689], ["O", 0.5188, 0.8405, 0.632], ["Mg", 0.5479, 0.4205, 0.5838], ["N", 0.7003, 0.5091, 0.1181], ["Mg", 0.5631, 0.4283, 0.0092], ["Mg", 0.2023, 0.6087, 0.2734], ["Si", 0.1828, 0.4729, 0.8778], ["O", 0.236, 0.1976, 0.1001], ["O", 0.6573, 0.8238, 0.3684], ["O", 0.2888, 0.1236, 0.5647], ["Mg", 0.5798, 0.4553, 0.2465], ["O", 0.6627, 0.8177, 0.054], ["N", 0.2531, 0.9164, 0.2255], ["O", 0.6905, 0.261, 0.2943], ["O", 0.7145, 0.6249, 0.5782], ["O", 0.1232, 0.1961, 0.7704], ["Mg", 0.8137, 0.1645, 0.204], ["Mg", 0.1983, 0.7363, 0.9926], ["Mg", 0.3989, 0.9599, 0.348], ["O", 0.2176, 0.7333, 0.6305], ["Mg", 0.8202, 0.7487, 0.6356], ["O", 0.3294, 0.8623, 0.0201], ["Mg", 0.1934, 0.2112, 0.9262], ["Mg", 0.3936, 0.2497, 0.0716], ["Mg", 0.9499, 0.9371, 0.5156], ["N", 0.9199, 0.6179, 0.0599], ["N", 0.1836, 0.505, 0.7385], ["N", 0.559, 0.6251, 0.2993], ["Mg", 0.7052, 0.303, 0.7997], ["Mg", 0.565, 0.1518, 0.2536], ["Si", 0.8331, 0.5537, 0.1717], ["N", 0.5713, 0.2589, 0.9088], ["Mg", 0.0012, 0.0923, 0.7163], ["N", 0.4748, 0.8448, 0.2162], ["Mg", 0.7046, 0.594, 0.409], ["Si", 0.537, 0.7651, 0.3262], ["Mg", 0.8929, 0.4731, 0.575], ["O", 0.2302, 0.3361, 0.5539], ["Mg", 0.2595, 0.0895, 0.7278], ["Mg", 0.853, 0.2391, 0.5973], ["O", 0.9775, 0.1215, 0.55], ["Si", 0.3431, 0.8205, 0.1581], ["Mg", 0.7377, 0.5389, 0.7392], ["O", 0.6936, 0.0301, 0.2042], ["O", 0.1197, 0.0295, 0.9873], ["O", 0.8285, 0.1889, 0.7596]]}, "structure_after_r2scan": {"lattice_angstrom": [[11.282, 0.364, 0.003], [0.364, 11.537, -0.137], [0.003, -0.137, 11.847]], "sites_fractional": [["O", 0.2118, 0.4903, 0.1915], ["Mg", 0.4146, 0.3147, 0.8185], ["O", 0.5442, 0.9066, 0.8372], ["O", 0.1157, 0.7713, 0.8103], ["Mg", 0.4689, 0.5834, 0.4306], ["O", 0.3509, 0.2622, 0.3796], ["Mg", 0.3544, 0.5288, 0.0878], ["Mg", 0.0687, 0.6145, 0.7097], ["Si", 0.996, 0.0716, 0.9716], ["O", 0.8145, 0.4141, 0.8878], ["Mg", 0.3722, 0.8168, 0.558], ["N", 0.459, 0.3862, 0.1699], ["O", 0.4681, 0.5869, 0.5961], ["N", 0.8821, 0.5587, 0.312], ["Si", 0.6847, 0.3136, 0.4338], ["O", 0.2852, 0.3594, 0.9278], ["Mg", 0.6252, 0.651, 0.1149], ["Si", 0.5054, 0.5898, 0.8651], ["Mg", 0.2655, 0.0412, 0.0812], ["O", 0.9599, 0.4029, 0.1473], ["Mg", 0.3897, 0.8571, 0.8589], ["O", 0.2815, 0.9215, 0.7396], ["Mg", 0.5665, 0.9491, 0.1194], ["O", 0.5008, 0.0775, 0.4035], ["Mg", 0.9519, 0.307, 0.8274], ["O", 0.4414, 0.7588, 0.4201], ["Si", 0.1692, 0.8415, 0.7007], ["O", 0.8108, 0.0207, 0.4152], ["Mg", 0.8344, 0.3442, 0.04], ["O", 0.3208, 0.6939, 0.1475], ["N", 0.4932, 0.1207, 0.1007], ["O", 0.9334, 0.3914, 0.673], ["Mg", 0.6943, 0.7879, 0.8902], ["Si", 0.947, 0.752, 0.0688], ["O", 0.3113, 0.5352, 0.3978], ["Mg", 0.9101, 0.376, 0.3119], ["Si", 0.6114, 0.1659, 0.0226], ["Mg", 0.0902, 0.5016, 0.0824], ["Mg", 0.7715, 0.0444, 0.812], ["O", 0.8228, 0.3532, 0.452], ["Mg", 0.1346, 0.0425, 0.516], ["Mg", 0.8214, 0.8772, 0.319], ["O", 0.9381, 0.214, 0.2642], ["Mg", 0.9155, 0.5483, 0.9118], ["Mg", 0.3381, 0.5976, 0.709], ["Mg", 0.0513, 0.2428, 0.1417], ["O", 0.4241, 0.2879, 0.5997], ["O", 0.5889, 0.0559, 0.6954], ["O", 0.9395, 0.0112, 0.8604], ["O", 0.0599, 0.4317, 0.9157], ["N", 0.7584, 0.8716, 0.736], ["Mg", 0.6018, 0.6738, 0.6417], ["O", 0.6813, 0.0485, 0.959], ["O", 0.7178, 0.2357, 0.0834], ["O", 0.2654, 0.9209, 0.4536], ["Mg", 0.9403, 0.1209, 0.3964], ["O", 0.8689, 0.8067, 0.9623], ["Mg", 0.1063, 0.35, 0.6629], ["Mg", 0.7889, 0.9292, 0.071], ["Mg", 0.5106, 0.084, 0.8506], ["Mg", 0.0433, 0.9259, 0.1812], ["Mg", 0.9975, 0.6714, 0.3971], ["N", 0.0599, 0.9278, 0.6424], ["Mg", 0.9385, 0.8377, 0.8148], ["O", 0.6752, 0.2166, 0.5266], ["O", 0.4654, 0.476, 0.7942], ["O", 0.3505, 0.1515, 0.8389], ["O", 0.9738, 0.2163, 0.9811], ["Si", 0.613, 0.9131, 0.7111], ["O", 0.5859, 0.4237, 0.438], ["O", 0.6294, 0.6373, 0.8129], ["O", 0.2172, 0.5709, 0.9709], ["Mg", 0.6515, 0.0074, 0.3686], ["Mg", 0.5335, 0.1423, 0.5596], ["O", 0.8728, 0.7833, 0.454], ["N", 0.0479, 0.9742, 0.3683], ["Si", 0.3109, 0.2622, 0.5123], ["O", 0.0801, 0.7952, 0.0619], ["Mg", 0.1912, 0.5267, 0.5144], ["O", 0.5152, 0.5631, 0.9996], ["Si", 0.1707, 0.8872, 0.352], ["O", 0.8963, 0.8236, 0.1813], ["O", 0.904, 0.6411, 0.7737], ["N", 0.0266, 0.5957, 0.5458], ["O", 0.9371, 0.0292, 0.0877], ["O", 0.139, 0.7507, 0.3428], ["O", 0.6842, 0.3895, 0.6797], ["O", 0.3958, 0.689, 0.8444], ["Mg", 0.3206, 0.4016, 0.2896], ["O", 0.5363, 0.8354, 0.6257], ["Mg", 0.5332, 0.4242, 0.6119], ["N", 0.7297, 0.4855, 0.126], ["Mg", 0.5894, 0.4029, 0.0424], ["Mg", 0.2431, 0.6307, 0.2789], ["Si", 0.1957, 0.4659, 0.8775], ["O", 0.2185, 0.2104, 0.097], ["O", 0.6573, 0.8311, 0.3648], ["O", 0.2688, 0.138, 0.5611], ["Mg", 0.6035, 0.454, 0.2598], ["O", 0.6518, 0.8052, 0.0503], ["N", 0.2363, 0.9252, 0.2222], ["O", 0.6688, 0.2603, 0.3063], ["O", 0.7497, 0.6063, 0.5712], ["O", 0.1071, 0.2082, 0.7672], ["Mg", 0.7849, 0.1509, 0.2129], ["Mg", 0.2066, 0.74, 0.9629], ["Mg", 0.3852, 0.9744, 0.3467], ["O", 0.2445, 0.7327, 0.6315], ["Mg", 0.868, 0.717, 0.6096], ["O", 0.3339, 0.8753, 0.0201], ["Mg", 0.1908, 0.2097, 0.9207], ["Mg", 0.3776, 0.2683, 0.0655], ["Mg", 0.9324, 0.9321, 0.5095], ["N", 0.9367, 0.6089, 0.0724], ["N", 0.2015, 0.4903, 0.7393], ["N", 0.5861, 0.6294, 0.29], ["Mg", 0.6997, 0.3051, 0.8146], ["Mg", 0.4971, 0.2118, 0.2725], ["Si", 0.8622, 0.532, 0.1713], ["N", 0.5626, 0.2593, 0.9168], ["Mg", 0.9895, 0.0906, 0.7116], ["N", 0.4687, 0.8602, 0.2245], ["Mg", 0.7444, 0.6602, 0.3973], ["Si", 0.5385, 0.768, 0.3194], ["Mg", 0.895, 0.4872, 0.5343], ["O", 0.1982, 0.3558, 0.5257], ["Mg", 0.2535, 0.094, 0.7222], ["Mg", 0.8288, 0.2628, 0.6097], ["O", 0.9782, 0.1451, 0.5544], ["Si", 0.3425, 0.8308, 0.1545], ["Mg", 0.7811, 0.5113, 0.733], ["O", 0.7099, 0.0015, 0.2068], ["O", 0.1383, 0.0463, 0.9656], ["O", 0.8313, 0.1896, 0.7611]]}, "run_times": ["r²SCAN and HSE06 on the channel's crystal in our DFT code (8 atoms): 8 s on 16 vCPUs (Intel Xeon).", "melt, quench and vibrations of the glass with PET-MAD, 6 runs (134 atoms): 1,095 to 1,670 s each on 4 vCPUs (Intel Xeon).", "r²SCAN relaxation of the glass in our DFT code, 6 runs (134 atoms): 159 to 777 s each on 16 vCPUs (AMD EPYC, Intel Xeon).", "levels of the glass in our DFT code, once with HSE06 and twice with dielectric-dependent PBE0, 6 runs (134 atoms): 255 to 763 s each on 16 vCPUs (AMD EPYC, Intel Xeon).", "melt and quench of the insulator on the channel with PET-MAD, 10 runs (304 atoms): 1,289 to 2,109 s each on 16 vCPUs (AMD EPYC).", "r²SCAN relaxation of the stack in our DFT code, 10 runs (400 atoms): 158 to 415 s each on 16 vCPUs (AMD EPYC, Intel Xeon)."]}